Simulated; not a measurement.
{"material": "amorphous Co₅₀Fe₂₅Si₂₅", "nominal_atomic_percent": {"Co": 50.0, "Fe": 25.0, "Si": 25.0}, "how_its_cells_were_made": "The learned potential PET-OMat-S 1.0 cooled 4 melts of about 100 atoms (starting temperature 1700 to 1800 K) at 19 to 57 K/ps, with its pressure corrected to DFT's, to 45% of their starting temperature, and then to 300 K in a few ps. VASP, in r²SCAN at one k-point, with collinear spin from a ferromagnetic start, then relaxed each glass's atoms and volume at 0 K. So fast a quench leaves more disorder than a real glass has, and the composition may really crystallise or unmix.", "cell": "Number 3 of 4. One cell's values scatter about the glass's.", "atoms_in_the_cell": {"Co": 50, "Fe": 25, "Si": 25}, "structure": {"method": "A learned potential's quench, relaxed in r²SCAN by VASP.", "cubic_cell_side_angstrom": 10.438, "positions_angstrom": {"Co": [[4.89, 5.83, 9.49], [8.15, 0.09, 4.63], [0.63, 3.28, 4.96], [5.85, 1.9, 0.93], [8.48, 9.98, 9.16], [9.65, 7.13, 2.25], [0.43, 9.21, 1.76], [3.94, 0.95, 2.32], [9.21, 6.01, 10.1], [10.11, 8.88, 4.13], [4.05, 3.4, 2.39], [3.49, 9.79, 6.05], [2.0, 4.85, 3.08], [0.93, 4.65, 9.84], [3.54, 8.08, 10.08], [7.99, 3.22, 1.8], [1.61, 4.79, 6.82], [6.75, 1.96, 5.32], [7.4, 7.46, 1.15], [2.79, 1.41, 8.23], [8.45, 6.24, 7.4], [3.89, 6.82, 3.01], [4.51, 9.28, 3.5], [5.68, 9.42, 7.35], [2.11, 10.25, 10.23], [7.4, 0.43, 7.03], [3.57, 1.76, 0.07], [8.04, 1.67, 0.03], [7.11, 4.47, 3.83], [9.07, 0.64, 2.32], [7.3, 2.67, 7.81], [9.25, 1.99, 6.23], [5.13, 3.1, 8.65], [10.05, 8.19, 8.3], [8.53, 6.53, 4.48], [9.56, 4.04, 8.08], [3.17, 3.79, 4.94], [5.78, 5.33, 1.69], [1.78, 7.4, 6.7], [6.07, 7.07, 7.52], [6.41, 5.94, 5.57], [4.08, 5.48, 7.03], [6.39, 0.33, 2.96], [5.47, 3.69, 5.94], [9.61, 4.6, 3.58], [2.4, 8.15, 4.36], [6.04, 8.55, 9.6], [7.98, 4.06, 5.97], [4.83, 10.01, 0.74], [6.15, 0.72, 9.21]], "Fe": [[2.14, 2.38, 3.42], [3.99, 7.87, 7.8], [1.03, 7.3, 0.12], [0.73, 0.14, 8.15], [3.09, 5.86, 0.9], [4.72, 7.7, 5.42], [2.86, 8.97, 1.76], [1.39, 1.01, 1.65], [2.56, 6.21, 8.78], [4.97, 1.29, 7.03], [9.31, 1.65, 8.55], [4.29, 1.58, 4.56], [2.11, 1.41, 5.84], [6.33, 7.01, 3.39], [2.3, 10.36, 3.77], [0.11, 0.88, 4.24], [0.3, 5.19, 1.57], [7.08, 4.1, 10.01], [9.46, 10.02, 6.52], [2.93, 3.87, 9.18], [7.32, 8.35, 5.38], [0.65, 6.4, 4.46], [0.96, 2.19, 9.86], [7.26, 10.0, 0.8], [8.55, 2.44, 3.99]], "Si": [[10.05, 0.28, 0.15], [10.33, 2.71, 2.44], [1.2, 9.54, 5.83], [4.1, 10.1, 8.93], [5.77, 10.21, 5.22], [2.86, 6.02, 5.11], [7.14, 6.5, 9.49], [8.09, 5.49, 1.97], [9.24, 8.33, 0.12], [4.85, 4.94, 3.88], [4.72, 3.89, 0.32], [7.83, 8.46, 7.74], [9.93, 5.1, 5.97], [1.54, 7.13, 2.46], [9.36, 3.63, 10.39], [8.13, 8.87, 2.88], [0.24, 6.1, 8.21], [6.06, 2.61, 3.1], [3.44, 3.19, 7.0], [5.13, 7.59, 1.2], [6.44, 4.84, 7.72], [0.9, 2.7, 7.5], [1.81, 8.56, 8.66], [2.12, 3.43, 1.13], [9.84, 7.64, 6.09]]}}, "density": {"method": "The volume that VASP's r²SCAN gave after the learned potential's quench.", "known_error": "Against 31 measured amorphous metals it was 3% high on average, and its root-mean-square error in a change was 9%.", "g_per_cm3": 7.37}}